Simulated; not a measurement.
{"formula": "AmWO4", "space_group": "C2/c", "property": "magnetic ground state among collinear orders", "method": {"name": "r²SCAN+U (U = 3 eV on W)", "program": "dft", "known_error": "On oxides and halides with a U in our tests, it told rightly whether a magnet has a net moment or is an antiferromagnet in 158 of 184, missed measured ordered moments by 0.3 μB on average, and gave an order to 10 of 11 that really have none."}, "notes": ["The moments are spins alone, and a site's is that within a sphere whose radius is about 0.4 of its atom's shortest bond. That holds only a third to three quarters of a 4d or 5d ion's spin.", "The values with spin–orbit coupling rest on a further run, with no atom moved and the spins started along c. All the others leave it out.", "The polarisation is averaged over about 0.1 eV.", "Nearly all the compounds of Am from which the hull is built are copies of like elements' compounds, so a missing competing phase is likelier than usual.", "A partly filled 5f shell has several states in r²SCAN, and a calculation can end in one that is up to 0.1 eV per atom above the lowest, with another gap and another ranking of the magnetic orders. In our tests against measurement, r²SCAN bound trivalent americium too weakly, by about 0.8 eV for each Am atom, and tetravalent by 0.4. So it can make americium divalent where it really isn't.", "The moments on americium are the spins alone, without the orbital moment. In trivalent americium, the usual kind, the orbital moment cancels the spin, so americium may really have no moment.", "The ground state's two gaps alone don't show whether spin–orbit coupling has inverted the bands.", "The magnetic orders were compared without spin–orbit coupling, which is strong on W, and can change which is lowest."], "caution": "Some of these results are doubtful; see the notes after them.", "values": {"magnetic_order": "ferromagnetic", "kind_of_order_is_decided_in_this_method": true, "net_moment_μB_per_formula_unit": 7.0, "magnetisation_T": 1.04, "site_moments_μB": {"Am": 5.53, "W": 0.4}, "spin_polarisation_at_fermi_level_percent": 100, "whole_band_gap_of_the_insulating_spin_eV": 4.39, "with_spin_orbit": {"sizes_of_spin_moments_μB": {"Am": 5.33, "W": 0.41}, "net_spin_moment_μB_per_formula_unit": 6.83}, "without_it_on_the_same_k_points": {"sizes_of_spin_moments_μB": {"Am": 5.53, "W": 0.4}, "net_spin_moment_μB_per_formula_unit": 7.0}, "list_of_orders": [{"order": "parallel spins", "energy_meV_per_magnetic_atom": 0}, {"order": "spins opposed in all of the W–W pairs at 3.37 Å, none of the Am–W pairs at 3.55 Å, none of the Am–Am pairs at 3.80 Å and none of the Am–W pairs at 3.97 Å", "energy_meV_per_magnetic_atom": 8.1}, {"order": "spins opposed in all of the W–W pairs at 3.37 Å, all of the Am–W pairs at 3.55 Å, all of the Am–Am pairs at 3.80 Å and half of the Am–W pairs at 3.97 Å", "energy_meV_per_magnetic_atom": 19.2}, {"order": "Am opposed to W (spins opposed in none of the W–W pairs at 3.37 Å, all of the Am–W pairs at 3.55 Å, none of the Am–Am pairs at 3.80 Å and all of the Am–W pairs at 3.97 Å)", "energy_meV_per_magnetic_atom": 51}]}, "structure": {"cell": {"a": 7.054, "b": 11.232, "c": 5.118, "beta": 129.54}, "sites": [["Am", "4e", 0, 0.1323, 0.25], ["W", "4e", 0, 0.5976, 0.25], ["O", "8f", 0.1437, 0.2924, 0.6512], ["O", "8f", 0.2261, 0.4677, 0.2004]], "relaxed_in": "r²SCAN+U (U = 3 eV on W)", "starting_structure": "a guess, made by putting other elements into another crystal's structure, with its cell estimated from like compounds, by learned potentials and a fit to DFT's volumes"}, "ground_state": {"method": "r²SCAN+U", "program": "dft", "energy_above_hull_meV_per_atom": 20}, "notes_on_the_results": {"notes": ["By their coarse meshes of k-points, the list's energies can be several meV off.", "This is the lowest state found from 20 collinear starts. The list's distances and energies, per Am, are from rougher runs with fewer k-points, on one structure close to the final one. With the two compared states relaxed and with the full k-points, the best other state lies 8.2 meV per Am higher. The list leaves out further states, from +22 up.", "The electrons with a U may settle in several states, and this is the lowest that a search found in this cell.", "It is a half-metal, with its gap in the minority spin. r²SCAN puts the filled 5f levels of americium too high and the empty ones too low, which can close a gap, and then makes its magnetic order and spin polarisation unreliable.", "A U works against bonds between atoms of Mo or W, and favours moments in their place. In our tests the U stretched the Mo–Mo pairs of four halides 0.6 to 0.7 Å beyond their measured lengths, which r²SCAN alone missed by 0.2 to 0.3. It stretched two other crystals' by 0.2, and left several as they were. In this crystal, atoms of Mo or W have moments, and their polyhedra share edges or faces. Not all such neighbours really bond. But if these do, their moments, their couplings and the gap may be false, and a form with shorter bonds may be more stable. An oxide may also seem much more stable than it is: of 36 with such moments, the U lowered the energy above the hull in 28, and by over 100 meV per atom in 11.", "The crystal comes out as a metal with its U, which suits insulators: a U favours moments, and an order of charges or orbitals that would open a gap can be missed."]}}